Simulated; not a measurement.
{"formula": "Cs4Pa3UO12", "space_group": "Im-3m", "property": "refractive index and optical absorption", "method": {"name": "r²SCAN by independent particles, moved to HSE06's gap, without excitons, local fields, phonons or spin–orbit coupling", "program": "dft", "known_error": "We have no test on magnets, and in our tests on 54 other crystals with direct gaps over 1.2 eV, it missed the refractive index measured below the gap by 3% on average."}, "notes": ["Spin–orbit coupling, which is left out, splits a partly filled f shell, and may change the gap and this spectrum markedly.", "The onsets share the error of HSE06's gap. We have no test on such magnets, and in our tests on four magnetic dioxides of actinides HSE06 missed the measured gap by 0.3 eV on average.", "The remaining notes are on the crystal's structure and ground state.", "Few compounds of Pa have been made, so a missing competing phase is likelier than usual.", "A partly filled 5f shell has several states in r²SCAN, and a calculation can end in one that is up to 0.1 eV per atom above the lowest, with another gap and another ranking of the magnetic orders.", "The ground state's moments on uranium are the spins alone, without the orbital moments that spin–orbit coupling brings. The real moments on uranium, and their order, may be quite different, or they may vanish.", "r²SCAN puts the filled 5f levels of uranium too high and the empty ones too low, so the real gap may be much wider than r²SCAN's, as it was by 1.5 to 2 eV in our tests of three dioxides.", "With spin–orbit coupling a gap in r²SCAN is usually too narrow, so it needn't be nearer the real one than the gap without.", "r²SCAN can choose the wrong magnetic order, or give one to a crystal that really has none."], "caution": "The crystal's structure or ground state is in some doubt; see the notes after the results.", "structure": {"cell": {"a": 8.838}, "sites": [["Cs", "8c", 0.25, 0.25, 0.25], ["Pa", "6b", 0, 0.5, 0.5], ["U", "2a", 0, 0, 0], ["O", "12d", 0.25, 0, 0.5], ["O", "12e", 0.2486, 0, 0]], "relaxed_in": "r²SCAN", "starting_structure": "a calculated one from the Alexandria database"}, "values": {"refractive_index_at_long_wavelengths": 1.99, "electronic_permittivity": 3.98, "refractive_index_at_589_nm": 2.03, "abbe_number": 40, "onset_of_direct_absorption_at_1_per_μm_eV": 5.79, "onset_above_band_gap_eV": 1.83, "onset_of_direct_absorption_at_10_per_μm_eV": 5.84, "direct_absorption_at_589_nm_per_μm": 0, "efficiency_of_an_ideal_solar_cell_0.5_μm_thick_by_direct_absorption_percent": 0.0}, "ground_state": {"method": "r²SCAN", "program": "dft", "energy_above_hull_meV_per_atom": 4, "magnetic_order": "ferromagnetic", "kind_of_order_is_decided_in_this_method": false}, "notes_on_the_results": {"notes": ["Every transition is moved up by 2.21 eV, which makes the least direct gap 4.01 eV, as in HSE06. The band gap in HSE06 is 3.96 eV, and without phonons nothing is absorbed between the two. The calculated cell is nearly 4 copies of a smaller one, whose bands it folds together, so the least direct gap here may be an indirect gap of that smaller cell.", "The transition across r²SCAN's least direct gap, at Γ in this cell's folded zone, is forbidden or nearly so: its Kane energy 2|p|²/m is under 0.01 eV. The first transition at that point whose mean Kane energy is 1 eV or more lies 1.83 eV higher.", "Direct absorption that is under 1 per μm, but can still matter in a thick piece, begins at the least direct gap of 4.01 eV.", "Up to 11 eV, the mean ε₂, smoothed by 0.1 eV, has peaks of 4.4 at 6.3 eV, 5.5 at 8.2 eV and 4.4 at 9.2 eV.", "The shift exceeds the gap that it corrects, so the strength of the absorption near the edge is uncertain. Where that absorption is strong, the index is uncertain too, even at long wavelengths. In a magnet one shift for all transitions is crude, and those within an ion's own shell, which colour many such crystals, are missing. With Pa and uranium, spin–orbit coupling could lower the edge by anything from almost nothing to about 1.2 eV, and no value from this spectrum is corrected for that. If p, d or f levels of Pa and uranium form a band edge, spin–orbit coupling mixes them, which can brighten a weak or forbidden transition, though not one that parity forbids. r²SCAN misplaces the f levels of Pa and uranium, so the transitions from or to them are unreliable.", "The remaining notes are on the crystal's structure and ground state.", "The magnetic order is undecided, since the lowest states are too close to rank with confidence. The spins lie 7.7 Å or more apart and hardly couple, so they would be paramagnetic at all but the lowest temperatures."]}, "run_times": {"this_property": ["HSE06 single point with band energies, 2 runs (20 atoms, 3×3×3 k-mesh, bands at 3 k-points, spin-polarised): 1.7 to 2.4 min each on 16 vCPUs (AMD EPYC).", "PBEsol+U single point, 2 runs (20 atoms, 2×2×2 k-mesh, spin-polarised): 15 to 17 s each on 4 vCPUs (Intel Xeon).", "PBEsol+U search for the lowest filling of the orbitals (20 atoms, 2×2×2 k-mesh, spin-polarised, light settings): 1.7 min on 4 vCPUs (Intel Xeon).", "r²SCAN single point with independent-particle optics, 2 runs (20 atoms, 6×6×6 k-mesh, spin-polarised): 26 s (1 k-point for the optics, 79 empty bands) and 5.6 min (118 empty bands, k·p interpolation between the k-points) on 16 vCPUs (AMD EPYC).", "Together these used 2.8 vCPU-hours."]}}